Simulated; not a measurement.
{"formula": "Ba3YAl8", "space_group": "R3m", "property": "optical response and colour of a metal", "method": {"name": "r²SCAN", "program": "dft", "known_error": "In our tests on 21 metals, its reflectance near 633 nm missed the measured one by 4 percentage points in the median, but by 19 to 28 in copper, TiN and AuAl₂, and in an earlier test by 38 in VN."}, "notes": ["The spectrum is that of independent particles, without local fields or spin–orbit coupling. The free electrons' damping isn't calculated, but taken as 0.1 eV. The transitions between bands are smeared by 0.1 eV, and their lifetimes, which would smooth peaks and dips, are left out.", "A reflectance is a flat surface's at normal incidence, and the colour is that of its mirror reflection in daylight. They and ε are means over polarisations. The film is free-standing and has that mean ε, and the sunlight is AM1.5G. The sphere is far smaller than the wavelength, and a value for a range is a mean over photon energy. The dip is the lowest clear local minimum from 390 to 750 nm, and its place is only rough.", "The lowest plasmon is taken as the first energy at which ε₁ rises through zero with an ε₂ under 2, or under 5 if that zero is sharp. The strongest peak of energy loss can lie far higher. Over 8 eV ε₁ often grazes zero, so the plasmon can be many eV wide, and another zero could have counted. Its energy hasn't been tested against measurement."], "structure": {"cell": {"a": 5.895, "c": 28.847}, "sites": [["Ba", "3a", 0, 0, 0], ["Ba", "3a", 0, 0, 0.1233], ["Ba", "3a", 0, 0, 0.4974], ["Y", "3a", 0, 0, 0.6234], ["Al", "3a", 0, 0, 0.3111], ["Al", "3a", 0, 0, 0.8102], ["Al", "9b", 0.166, 0.834, 0.8977], ["Al", "9b", 0.1692, 0.8308, 0.3908]], "relaxed_in": "r²SCAN", "starting_structure": "a guess, made by putting other elements into a structure that a learned potential had relaxed, and scaling its cell"}, "values": {"unscreened_plasma_energy_of_free_electrons_eV": 3.99, "least_unscreened_plasma_energy_over_polarisations_eV": 3.68, "polarisation_of_plasmon_and_onset": "across c", "lowest_plasmon_eV": 11.66, "interband_onset_eV": null, "reflectance_percent": {"450 nm": 56, "550 nm": 58, "633 nm": 60, "650 nm": 61}, "permittivity_at_633_nm": {"ε1": -5.6, "ε2": 20}, "dip_in_reflectance": {"wavelength_nm": 420, "reflectance_percent": 54}, "interband_ε2": {"0.5 eV": 85, "0.75 eV": 57, "1 eV": 32, "1.25 eV": 29, "1.5 eV": 32, "2 eV": 20, "3 eV": 14, "5 eV": 5.3}, "plasmonic_quality_−ε1/ε2_at_633_nm": 0.28, "colour_CIELAB": {"L*": 81, "a*": 0, "b*": 2, "C*": 2}, "sunlight_absorbed_by_an_opaque_piece_percent": 37, "daylight_through_a_10_nm_film_percent": 22, "width_of_hyperbolic_range_eV": 0.0, "absorption_of_a_small_sphere_in_water_um2_per_um3": {"400 to 700 nm": 15, "700 to 1350 nm": 4.7}, "mean_interband_ε2_from_800_to_2500_nm": 43}, "ground_state": {"method": "r²SCAN", "program": "dft", "energy_above_hull_meV_per_atom": 101, "magnetic_order": "none"}, "notes_on_the_results": {"notes": ["The free electrons' plasma energy is 3.99 eV (4.1 across c and 3.7 along c). The plasmon is given for light polarised across c, where the crystal conducts best. With the transitions between bands, the lowest plasmon lies at 11.66 eV, where that polarisation's ε₁ rises through zero and ε₂, with the free electrons' part, is 0.25.", "For light polarised across c, the ε₂ of the transitions between bands is already over 1 at 0.3 eV, the lowest energy that is looked at, so no onset is given. A clear window, in which it stays under 1 just above the plasmon, is looked for only where the plasmon lies under 5 eV.", "The absorption of a small sphere of it in water has no strong, clear peak between 0.5 and 5 eV, but rises to 82 μm² per μm³ by 5 eV. The sphere's plasmon needs ε₁ near −3.5 and a small ε₂."]}, "run_times": {"this_property": ["r²SCAN single point with independent-particle optics (12 atoms, 242 k-points, 121-point k-mesh for the optics, 137 bands, k·p interpolation between the k-points): 96 s on 4 vCPUs (AMD EPYC)."]}}